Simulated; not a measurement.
{"material": "amorphous Ti₀.₆Be₀.₄O₁.₆ on GaN", "family": "amorphous insulators on GaN and silicon carbide", "design": {"channel": "GaN", "host": "Ti", "guest": "Be", "share": 0.4, "nitrogen": 0}, "what": "one cell of amorphous Ti₀.₆Be₀.₄O₁.₆", "formula": "Be18Ti27O72", "method": "Quenched from the melt with the learned potential PET-MAD, which also gave the vibrations, and relaxed with its cell in r²SCAN (our DFT code). The gap with vibrations is from one snapshot, so its difference from the gap at rest is noisy. A gap is at Γ. It passes over one filled level for every 20 anions, and up to as many empty ones that are spread over fewer than ten atoms. The optical permittivity is from r²SCAN in VASP.", "check_against_measurements": {"summary": "Barriers for holes were compared with 18 photoemission values from three groups, mostly of simple oxides on GaN. A change of insulator within one group's values was 0.63 eV off, against 1.03 eV for predicting no change, but among the metal oxides alone it was hardly better than predicting no change. Barriers for electrons failed the same check (1.6 eV off, no better than no change), and oxynitrides, the interface's own dipole and the other properties are unchecked.", "properties": {"barrier for holes": {"bar": "missed, with an error in a change of 0.63 eV, where 0.5 was allowed and predicting no change gives 1.03", "least_change_taken_as_resolved": "0.65 eV"}}, "failed": {"barrier for electrons": "an error in a change of 1.63 eV, against a bar of 0.50 and 1.60 for predicting no change"}}, "known_limit": "Against 12 measured cases on GaN and SiC, ten of this method's conduction edges were within about 0.8 eV, as often high as low. MgO's was about 3 eV too low, and that of an oxide of Al and Ti 1.5 eV too high. So a change in the barrier for electrons between insulators was no better than predicting none.", "caveats": ["By our own rule, a cell is partly crystallised if its cations' strongest Bragg peak is over half a perfect crystal's. Glassy ones have 0.15 to 0.4 of it, and some lie between.", "The hybrid's gaps of these glasses can miss those of real films by about 2 eV either way. Silica's is 9.9 eV against a measured 8.9 (Afanas'ev and Stesmans, 2000), and MgO's barriers on GaN are 2.3 eV for holes and 0.1 for electrons, against a measured 1.2 and 2.8 (Supardan and colleagues, 2019)."], "quench_ps": 15.3, "partly_crystallised": false, "density_g_cm3": 3.21, "optical_permittivity_zz": 4.286, "gap_ev": {"r2scan": 3.22, "hse06": 4.447, "dielectric_dependent_pbe0": 5.053, "dielectric_dependent_pbe0_with_vibrations": 4.918}, "cations": {"Be": {"anions_around": 3.722, "median_bond_angstrom": 1.63}, "Ti": {"anions_around": 5.37, "median_bond_angstrom": 1.917}}, "largest_force_left_ev_angstrom": 0.035, "structure_from_learned_potential": {"lattice_angstrom": [[11.082, 0.0, 0.0], [0.0, 11.082, 0.0], [0.0, 0.0, 11.082]], "sites_fractional": [["O", 0.5087, 0.102, 0.9978], ["O", 0.735, 0.2141, 0.5755], ["O", 0.3767, 0.6332, 0.9849], ["O", 0.9393, 0.5885, 0.2055], ["O", 0.1886, 0.294, 0.3309], ["O", 0.4468, 0.2505, 0.7268], ["O", 0.5038, 0.2436, 0.4714], ["Ti", 0.1939, 0.8105, 0.7522], ["O", 0.9692, 0.4059, 0.363], ["O", 0.8335, 0.782, 0.2994], ["O", 0.7483, 0.0389, 0.988], ["O", 0.9505, 0.8981, 0.5153], ["O", 0.2984, 0.4757, 0.7795], ["O", 0.7414, 0.6245, 0.761], ["Ti", 0.9738, 0.8348, 0.924], ["O", 0.1696, 0.9138, 0.6114], ["Ti", 0.7132, 0.9884, 0.8391], ["Ti", 0.3181, 0.4628, 0.9635], ["O", 0.3809, 0.8525, 0.4992], ["Ti", 0.7705, 0.6938, 0.9225], ["O", 0.1895, 0.7597, 0.3976], ["Ti", 0.2233, 0.1331, 0.2908], ["Ti", 0.6983, 0.8855, 0.267], ["Be", 0.6691, 0.4479, 0.0583], ["Ti", 0.8948, 0.7532, 0.4544], ["O", 0.3674, 0.0556, 0.6915], ["Be", 0.8669, 0.0523, 0.0681], ["O", 0.8386, 0.1853, 0.1286], ["O", 0.6008, 0.835, 0.3824], ["Be", 0.705, 0.3712, 0.2961], ["Be", 0.5021, 0.8085, 0.7931], ["Be", 0.6977, 0.2871, 0.8475], ["O", 0.5712, 0.7715, 0.6666], ["O", 0.1578, 0.5593, 0.0297], ["Ti", 0.8532, 0.1284, 0.3001], ["Ti", 0.9755, 0.9924, 0.6444], ["Be", 0.009, 0.5393, 0.322], ["O", 0.0202, 0.1514, 0.6265], ["O", 0.6324, 0.7825, 0.1517], ["O", 0.8371, 0.2752, 0.7781], ["Ti", 0.0211, 0.5135, 0.9527], ["O", 0.1384, 0.6634, 0.7062], ["Be", 0.9148, 0.7278, 0.1836], ["O", 0.7359, 0.244, 0.3388], ["O", 0.9886, 0.1653, 0.3835], ["Be", 0.7028, 0.5105, 0.8223], ["O", 0.4567, 0.4051, 0.9255], ["O", 0.8229, 0.0355, 0.7113], ["O", 0.0069, 0.6305, 0.4384], ["Ti", 0.4691, 0.4074, 0.7434], ["Ti", 0.2341, 0.9093, 0.4643], ["Be", 0.8215, 0.3128, 0.0713], ["Be", 0.1654, 0.7565, 0.2615], ["O", 0.2249, 0.5346, 0.5281], ["O", 0.9869, 0.9798, 0.0039], ["O", 0.5492, 0.9478, 0.8177], ["O", 0.7596, 0.0252, 0.3917], ["Ti", 0.3739, 0.0079, 0.0673], ["O", 0.3208, 0.456, 0.1586], ["O", 0.6472, 0.1539, 0.799], ["Be", 0.2547, 0.4208, 0.2964], ["Ti", 0.2734, 0.7608, 0.0239], ["O", 0.6347, 0.0361, 0.1983], ["O", 0.0571, 0.4336, 0.814], ["O", 0.2777, 0.3039, 0.5607], ["O", 0.5578, 0.5351, 0.1185], ["Ti", 0.5292, 0.7016, 0.0555], ["Be", 0.6957, 0.7017, 0.6574], ["O", 0.6994, 0.3053, 0.9907], ["O", 0.5917, 0.7347, 0.9102], ["O", 0.5631, 0.0254, 0.5461], ["O", 0.2891, 0.0842, 0.4471], ["O", 0.1414, 0.7857, 0.9202], ["Ti", 0.6521, 0.1488, 0.4651], ["O", 0.3498, 0.8038, 0.795], ["Be", 0.2183, 0.5644, 0.1673], ["O", 0.7602, 0.4154, 0.1742], ["Ti", 0.1686, 0.176, 0.9791], ["O", 0.5981, 0.4373, 0.3544], ["O", 0.2246, 0.3223, 0.9838], ["Ti", 0.6304, 0.1576, 0.0918], ["O", 0.2242, 0.9265, 0.083], ["O", 0.4615, 0.4535, 0.582], ["O", 0.9342, 0.4061, 0.0441], ["Ti", 0.0645, 0.96, 0.166], ["O", 0.3779, 0.4267, 0.3726], ["Ti", 0.5375, 0.8673, 0.5295], ["O", 0.2623, 0.7029, 0.1775], ["O", 0.9455, 0.6484, 0.8965], ["Be", 0.5073, 0.3913, 0.4546], ["O", 0.0265, 0.8994, 0.7744], ["Ti", 0.9943, 0.2787, 0.7386], ["O", 0.4262, 0.8462, 0.0521], ["O", 0.1594, 0.5355, 0.2984], ["O", 0.8985, 0.9912, 0.2023], ["O", 0.0488, 0.382, 0.6038], ["O", 0.7278, 0.5348, 0.9612], ["O", 0.1232, 0.1332, 0.1409], ["Ti", 0.3753, 0.1788, 0.5642], ["Be", 0.1563, 0.6204, 0.4309], ["Ti", 0.4839, 0.4267, 0.2239], ["Be", 0.8815, 0.4792, 0.1557], ["O", 0.0493, 0.7965, 0.1922], ["Be", 0.7632, 0.1695, 0.7023], ["O", 0.0587, 0.1892, 0.8637], ["O", 0.7712, 0.7193, 0.5447], ["Ti", 0.461, 0.0988, 0.8125], ["O", 0.3564, 0.0993, 0.2025], ["O", 0.6348, 0.4022, 0.7754], ["O", 0.3061, 0.0857, 0.9264], ["Ti", 0.0539, 0.3055, 0.4449], ["Be", 0.3297, 0.4374, 0.5116], ["O", 0.8092, 0.8461, 0.8451], ["O", 0.8578, 0.7684, 0.0522], ["Ti", 0.163, 0.5043, 0.6807], ["O", 0.5418, 0.2855, 0.1719], ["O", 0.1493, 0.9786, 0.3145]]}, "structure_after_r2scan": {"lattice_angstrom": [[11.116, 0.199, 0.004], [0.199, 10.907, 0.018], [0.004, 0.018, 11.123]], "sites_fractional": [["O", 0.509, 0.1011, 0.9952], ["O", 0.7324, 0.2119, 0.5745], ["O", 0.3775, 0.6273, 0.9804], ["O", 0.9394, 0.5881, 0.2036], ["O", 0.1837, 0.2926, 0.3358], ["O", 0.4553, 0.2497, 0.7165], ["O", 0.5019, 0.2385, 0.4695], ["Ti", 0.1986, 0.8137, 0.7525], ["O", 0.965, 0.4081, 0.3678], ["O", 0.8362, 0.7838, 0.2977], ["O", 0.7511, 0.0382, 0.9869], ["O", 0.9531, 0.9055, 0.5147], ["O", 0.2983, 0.4759, 0.7814], ["O", 0.7532, 0.6283, 0.7667], ["Ti", 0.9783, 0.8338, 0.9212], ["O", 0.1697, 0.9209, 0.6121], ["Ti", 0.7169, 0.9967, 0.835], ["Ti", 0.3178, 0.456, 0.9665], ["O", 0.3849, 0.8511, 0.503], ["Ti", 0.7709, 0.7048, 0.9315], ["O", 0.1913, 0.7583, 0.4012], ["Ti", 0.2236, 0.1316, 0.2882], ["Ti", 0.6923, 0.8741, 0.2561], ["Be", 0.6675, 0.4499, 0.0621], ["Ti", 0.8922, 0.7629, 0.4548], ["O", 0.3635, 0.0592, 0.6923], ["Be", 0.8688, 0.0494, 0.0676], ["O", 0.8313, 0.1821, 0.1303], ["O", 0.593, 0.8257, 0.3673], ["Be", 0.704, 0.3726, 0.2995], ["Be", 0.5052, 0.8113, 0.7892], ["Be", 0.696, 0.2964, 0.8496], ["O", 0.5723, 0.7663, 0.6654], ["O", 0.1572, 0.5626, 0.0347], ["Ti", 0.8523, 0.1229, 0.3021], ["Ti", 0.9833, 0.9986, 0.6425], ["Be", 0.0066, 0.5407, 0.3232], ["O", 0.0192, 0.162, 0.6195], ["O", 0.6437, 0.7643, 0.1363], ["O", 0.8345, 0.2871, 0.7761], ["Ti", 0.0236, 0.5092, 0.9604], ["O", 0.1389, 0.6675, 0.7068], ["Be", 0.9212, 0.731, 0.183], ["O", 0.7331, 0.2414, 0.3406], ["O", 0.9861, 0.1625, 0.3834], ["Be", 0.7004, 0.5217, 0.8294], ["O", 0.4475, 0.3795, 0.9257], ["O", 0.8311, 0.0429, 0.7146], ["O", 0.0032, 0.6356, 0.4387], ["Ti", 0.4655, 0.4094, 0.742], ["Ti", 0.2371, 0.9092, 0.4652], ["Be", 0.819, 0.3124, 0.0746], ["Be", 0.1704, 0.7514, 0.2657], ["O", 0.2215, 0.5359, 0.53], ["O", 0.9915, 0.9816, 0.0023], ["O", 0.5541, 0.9535, 0.8105], ["O", 0.758, 0.0172, 0.3869], ["Ti", 0.3808, 0.0073, 0.0647], ["O", 0.3162, 0.4471, 0.1603], ["O", 0.6524, 0.1629, 0.8014], ["Be", 0.2503, 0.4172, 0.3005], ["Ti", 0.2731, 0.7584, 0.0298], ["O", 0.6318, 0.0272, 0.1923], ["O", 0.0577, 0.436, 0.8159], ["O", 0.2734, 0.3047, 0.5652], ["O", 0.5489, 0.5247, 0.1173], ["Ti", 0.5314, 0.6925, 0.0444], ["Be", 0.7022, 0.7039, 0.6624], ["O", 0.6984, 0.3116, 0.9927], ["O", 0.5882, 0.7382, 0.9005], ["O", 0.5684, 0.0149, 0.5447], ["O", 0.2892, 0.0828, 0.4454], ["O", 0.1464, 0.7835, 0.9191], ["Ti", 0.6521, 0.143, 0.4655], ["O", 0.3544, 0.8077, 0.7897], ["Be", 0.2166, 0.5615, 0.1693], ["O", 0.7593, 0.4174, 0.1785], ["Ti", 0.1656, 0.1736, 0.9776], ["O", 0.5922, 0.4367, 0.3552], ["O", 0.2108, 0.325, 0.9829], ["Ti", 0.6324, 0.1551, 0.0895], ["O", 0.2282, 0.9282, 0.0782], ["O", 0.4575, 0.4524, 0.5808], ["O", 0.9319, 0.4018, 0.0467], ["Ti", 0.0686, 0.9601, 0.163], ["O", 0.3726, 0.4228, 0.3747], ["Ti", 0.5441, 0.8563, 0.5232], ["O", 0.2696, 0.6972, 0.1823], ["O", 0.9471, 0.6483, 0.9056], ["Be", 0.5032, 0.3885, 0.4545], ["O", 0.0281, 0.9014, 0.7743], ["Ti", 0.9924, 0.2866, 0.7386], ["O", 0.4288, 0.8395, 0.0538], ["O", 0.156, 0.5369, 0.3002], ["O", 0.9064, 0.9896, 0.201], ["O", 0.0449, 0.39, 0.6052], ["O", 0.7194, 0.5461, 0.9696], ["O", 0.1215, 0.1359, 0.1407], ["Ti", 0.3739, 0.1764, 0.5637], ["Be", 0.1526, 0.6214, 0.4338], ["Ti", 0.4786, 0.4211, 0.2268], ["Be", 0.8802, 0.4781, 0.1583], ["O", 0.0564, 0.7932, 0.1926], ["Be", 0.7659, 0.178, 0.7032], ["O", 0.0596, 0.1865, 0.858], ["O", 0.7666, 0.7342, 0.5451], ["Ti", 0.4589, 0.1025, 0.8116], ["O", 0.3581, 0.0969, 0.2], ["O", 0.6276, 0.4166, 0.7833], ["O", 0.3081, 0.0878, 0.9243], ["Ti", 0.0488, 0.3024, 0.4506], ["Be", 0.326, 0.4359, 0.5132], ["O", 0.8116, 0.848, 0.8437], ["O", 0.8631, 0.78, 0.0537], ["Ti", 0.1613, 0.5052, 0.6822], ["O", 0.5415, 0.2778, 0.1746], ["O", 0.1554, 0.9763, 0.3111]]}, "run_times": ["r²SCAN and HSE06 on the channel's crystal in our DFT code (4 atoms): 11 s on 16 vCPUs (Intel Xeon).", "melt, quench and vibrations of the glass with PET-MAD, 6 runs (117 atoms): 2,431 to 4,009 s each on 4 vCPUs (AMD EPYC).", "r²SCAN relaxation of the glass in our DFT code, 6 runs (117 atoms): 171 to 417 s each on 16 vCPUs (AMD EPYC).", "levels of the glass in our DFT code, once with HSE06 and twice with dielectric-dependent PBE0, 6 runs (117 atoms): 434 to 1,098 s each on 16 vCPUs (AMD EPYC, Intel Xeon).", "melt and quench of the insulator on the channel with PET-MAD, 10 runs (294 atoms): 985 to 2,356 s each on 16 vCPUs (AMD EPYC, Intel Xeon).", "r²SCAN relaxation of the stack in our DFT code, 10 runs (384 atoms): 344 to 1,113 s each on 16 vCPUs (Intel Xeon)."]}